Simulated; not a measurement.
{"material": "monolayer PtS₂ on NiSi₂(111)", "family": "contacts to monolayer semiconductors", "design": {"channel": "PtS2", "contact": "NiSi2", "face": null}, "system": "monolayer PtS₂ on NiSi₂(111)", "channel": "PtS₂", "contact": "NiSi₂", "contact_structure": "fluorite", "contact_face": "(111)", "method": "One unstrained sheet on a slab of the contact, relaxed in r²SCAN+rVV10 by our DFT code, with 0.1 eV of Gaussian smearing, from a structure that the learned potential PET-MAD had chosen and relaxed. The free sheet's HSE06 band edges, with spin–orbit shifts from r²SCAN in VASP, are placed by the electrostatic potential at the sheet's innermost atoms. The values are the cells' weighted mean.", "check_against_measurements": {"summary": "Against published spectra of 18 monolayers on clean conductors (such as those of Bruix et al.), hole barriers were 0.20 eV off (root mean square, and 0.64 at worst), and the change from one channel to another 0.13 eV off, while three monolayer transistors' electron barriers (Xing et al. and Liu et al.) were 0.16 to 0.63 eV under the calculated ones. The change from one contact to another is much less sure: in those spectra it was 0.23 eV off, no better than predicting no change (0.20), and in devices, mostly of thicker flakes that were calculated as one sheet, it was 0.34 eV off against 0.42, a gain that rests on one laboratory's series, with only 5 of 14 large calculated changes measured at half their size or more. One more measured contact gave no result, as its relaxation didn't settle. A later comparison, with one spectrum each of MoSSe, WSSe, PtTe₂, phosphorene, arsenene and PbI₂ (such as that of Sakano et al.), was worse: their hole barriers were 0.38 eV off (0.73 for phosphorene), and a change of channel 0.41 eV, against 0.73 for predicting none. Beyond those, only the dichalcogenides of Mo and W, PtSe₂, InSe and GaSe were compared. The other properties, the metallic compounds and most of the other contacts weren't.", "properties": {"electron barrier": {"bar": "missed, with an error of 0.23 eV in a change of contact in spectra, against 0.20 for predicting no change, though it met the bar in devices and, over all the spectra, for a change of channel", "least_change_taken_as_resolved": "0.45 eV"}, "hole barrier": {"bar": "missed, with an error of 0.23 eV in a change of contact in spectra, against 0.20 for predicting no change, though it met the bar in devices and, over all the spectra, for a change of channel", "least_change_taken_as_resolved": "0.45 eV"}}, "failed": {"a barrier's change between two contacts, against spectra": "an error in a change of 0.23 eV, against a bar of 0.40 and 0.20 for predicting no change, though it beat that against devices"}}, "limits": "This is an ideal, clean and static contact to an undoped sheet, unlike a metal that is evaporated straight onto one. The free sheet's edges are moved rigidly, which leaves out the contact's screening of the gap and the mixing of their states. Barriers read from transistors can be far lower. Only pure Fe, Co and Ni have spin, and no charge density wave is looked for, though a contact's free top layer can relax into one. The sheet can shift one thin slab's work function by up to about 0.3 eV.", "caution": "Some of these results are doubtful; see the notes after them.", "definitions": "The electron barrier is the sheet's conduction edge less the Fermi level, and the hole barrier the Fermi level less its valence edge. The spacing is between the two facing planes of atoms. The work of separation parts the two without letting either relax.", "free_sheet": {"structure": "1T", "lattice_A": [3.523, 3.523], "ionisation_energy_eV": 6.964, "electron_affinity_eV": 4.313}, "values": {"electron_barrier_eV": 0.956, "hole_barrier_eV": 1.695, "work_function_of_slab_underside_eV": 4.483, "vacuum_level_change_on_adding_sheet_eV": 0.653, "rigid_work_of_separation_J_per_m2": 0.662, "spacing_between_outer_planes_A": 2.353}, "cells": [{"contact_thickness": "9 planes", "contact_strains": [-0.0352, -0.0352], "area_A2": 139.76, "weight": 0.5, "values": {"electron_barrier_eV": 0.942, "hole_barrier_eV": 1.708, "work_function_of_slab_underside_eV": 4.484, "vacuum_level_change_on_adding_sheet_eV": 0.641, "rigid_work_of_separation_J_per_m2": 0.656, "spacing_between_outer_planes_A": 2.359}, "largest_force_eV_per_A": 0.018, "structure_from_learned_potential": {"cell_A": [[-3.523, 12.205, 0.0], [-8.808, -9.154, 0.0], [0.0, 0.0, 26.963]], "symbols": ["Pt", "S", "S", "Pt", "S", "S", "Pt", "S", "S", "Pt", "S", "S", "Pt", "S", "S", "Pt", "S", "S", "Pt", "S", "S", "Pt", "S", "S", "Pt", "S", "S", "Pt", "S", "S", "Pt", "S", "S", "Pt", "S", "S", "Pt", "S", "S", "Si", "Si", "Si", "Si", "Si", "Si", "Si", "Si", "Si", "Si", "Si", "Si", "Ni", "Ni", "Ni", "Ni", "Ni", "Ni", "Ni", "Ni", "Ni", "Ni", "Ni", "Ni", "Si", "Si", "Si", "Si", "Si", "Si", "Si", "Si", "Si", "Si", "Si", "Si", "Si", "Si", "Si", "Si", "Si", "Si", "Si", "Si", "Si", "Si", "Si", "Si", "Ni", "Ni", "Ni", "Ni", "Ni", "Ni", "Ni", "Ni", "Ni", "Ni", "Ni", "Ni", "Si", "Si", "Si", "Si", "Si", "Si", "Si", "Si", "Si", "Si", "Si", "Si", "Si", "Si", "Si", "Si", "Si", "Si", "Si", "Si", "Si", "Si", "Si", "Si", "Ni", "Ni", "Ni", "Ni", "Ni", "Ni", "Ni", "Ni", "Ni", "Ni", "Ni", "Ni", "Si", "Si", "Si", "Si", "Si", "Si", "Si", "Si", "Si", "Si", "Si", "Si"], "positions_A": [[-19.319, -3.037, 18.614], [-19.297, -0.957, 19.818], [-17.46, -1.939, 17.315], [-21.096, -0.034, 18.528], [-21.124, 1.994, 19.815], [-19.363, 1.042, 17.276], [-22.912, 3.056, 18.616], [-22.898, 5.088, 19.911], [-21.243, 4.092, 17.312], [-17.557, 0.08, 18.527], [-17.66, 2.102, 19.816], [-15.786, 1.158, 17.319], [-19.425, 3.089, 18.523], [-19.432, 5.066, 19.876], [-17.731, 4.189, 17.311], [-21.158, 6.156, 18.646], [-21.112, 8.193, 19.917], [-19.387, 7.218, 17.446], [-15.848, 3.126, 18.616], [-15.868, 5.112, 19.923], [-14.093, 4.095, 17.402], [-17.644, 6.149, 18.677], [-17.596, 8.174, 19.963], [-15.866, 7.1, 17.454], [-19.323, 9.225, 18.68], [-19.368, 11.311, 19.887], [-17.525, 10.218, 17.452], [-12.312, 3.085, 18.66], [-12.272, 5.117, 19.915], [-10.556, 4.113, 17.396], [-14.072, 6.09, 18.659], [-13.994, 8.135, 19.887], [-12.253, 7.046, 17.319], [-15.817, 9.145, 18.682], [-15.814, 11.207, 19.926], [-14.084, 10.047, 17.313], [-17.559, 12.266, 18.66], [-17.619, 14.31, 19.917], [-15.822, 13.252, 17.404], [0.003, -0.002, 14.927], [-1.737, 6.179, 15.053], [-2.621, 2.525, 14.971], [-3.539, -1.11, 15.042], [-4.476, -4.595, 15.053], [-4.401, 8.658, 14.97], [-5.284, 5.084, 14.978], [-6.102, 1.475, 15.049], [-7.042, -2.032, 15.01], [-7.993, -5.53, 15.037], [-8.823, 4.063, 14.958], [-9.595, 0.541, 15.036], [-4.062, 0.976, 14.123], [-5.931, 7.121, 14.117], [-6.727, 3.502, 14.114], [-7.586, -0.009, 14.117], [-8.525, -3.515, 14.116], [-5.018, -2.576, 14.117], [-5.923, -6.12, 14.124], [-10.269, 2.506, 14.103], [-11.146, -0.96, 14.125], [-3.193, 4.621, 14.119], [-9.361, -7.097, 14.104], [-1.501, -1.515, 14.106], [-2.023, 0.525, 13.329], [-3.831, 6.642, 13.379], [-4.657, 3.047, 13.378], [-5.548, -0.52, 13.357], [-6.478, -4.085, 13.358], [-2.949, -3.053, 13.346], [-7.358, 5.56, 13.375], [-8.212, 2.018, 13.344], [-9.103, -1.496, 13.359], [-1.162, 4.082, 13.348], [-7.334, -7.66, 13.328], [-11.772, 1.031, 13.329], [-10.276, 2.543, 11.82], [-8.515, -3.56, 11.82], [-0.587, 2.034, 11.82], [-1.468, -1.526, 11.82], [-5.872, 7.12, 11.82], [-2.349, 8.137, 11.82], [-3.23, 4.577, 11.82], [-4.11, 1.017, 11.82], [-4.991, -2.543, 11.82], [-5.872, -6.102, 11.82], [-6.753, 3.56, 11.82], [-7.634, 0.0, 11.82], [-2.055, 0.508, 10.97], [-3.817, 6.611, 10.97], [-4.698, 3.051, 10.97], [-5.578, -0.508, 10.97], [-6.459, -4.068, 10.97], [-2.936, -3.051, 10.97], [-7.34, 5.594, 10.97], [-8.221, 2.034, 10.97], [-9.102, -1.526, 10.97], [-1.174, 4.068, 10.97], [-7.34, -7.628, 10.97], [-11.744, 1.017, 10.97], [0.0, 0.0, 10.136], [-1.762, 6.102, 10.136], [-2.642, 2.543, 10.136], [-3.523, -1.017, 10.136], [-4.404, -4.577, 10.136], [-4.404, 8.645, 10.136], [-5.285, 5.085, 10.136], [-6.166, 1.526, 10.136], [-7.047, -2.034, 10.136], [-7.927, -5.594, 10.136], [-8.808, 4.068, 10.136], [-9.689, 0.508, 10.136], [-8.221, 2.034, 8.605], [-6.459, -4.068, 8.605], [-10.863, 4.577, 8.605], [-2.936, 10.171, 8.605], [-3.817, 6.611, 8.605], [-9.102, -1.526, 8.605], [-1.174, 4.068, 8.605], [-2.055, 0.508, 8.605], [-2.936, -3.051, 8.605], [-7.34, 5.594, 8.605], [-4.698, 3.051, 8.605], [-5.578, -0.508, 8.605], [0.0, 0.0, 7.808], [-1.762, 6.102, 7.808], [-2.642, 2.543, 7.808], [-3.523, -1.017, 7.808], [-4.404, -4.577, 7.808], [-4.404, 8.645, 7.808], [-5.285, 5.085, 7.808], [-6.166, 1.526, 7.808], [-7.047, -2.034, 7.808], [-7.927, -5.594, 7.808], [-8.808, 4.068, 7.808], [-9.689, 0.508, 7.808], [-10.276, 2.543, 7.0], [-8.515, -3.56, 7.0], [-0.587, 2.034, 7.0], [-1.468, -1.526, 7.0], [-5.872, 7.12, 7.0], [-2.349, 8.137, 7.0], [-3.23, 4.577, 7.0], [-4.11, 1.017, 7.0], [-4.991, -2.543, 7.0], [-5.872, -6.102, 7.0], [-6.753, 3.56, 7.0], [-7.634, 0.0, 7.0]]}, "structure_after_dft": {"cell_A": [[-3.523, 12.205, 0.0], [-8.808, -9.154, 0.0], [0.0, 0.0, 26.963]], "symbols": ["Pt", "S", "S", "Pt", "S", "S", "Pt", "S", "S", "Pt", "S", "S", "Pt", "S", "S", "Pt", "S", "S", "Pt", "S", "S", "Pt", "S", "S", "Pt", "S", "S", "Pt", "S", "S", "Pt", "S", "S", "Pt", "S", "S", "Pt", "S", "S", "Si", "Si", "Si", "Si", "Si", "Si", "Si", "Si", "Si", "Si", "Si", "Si", "Ni", "Ni", "Ni", "Ni", "Ni", "Ni", "Ni", "Ni", "Ni", "Ni", "Ni", "Ni", "Si", "Si", "Si", "Si", "Si", "Si", "Si", "Si", "Si", "Si", "Si", "Si", "Si", "Si", "Si", "Si", "Si", "Si", "Si", "Si", "Si", "Si", "Si", "Si", "Ni", "Ni", "Ni", "Ni", "Ni", "Ni", "Ni", "Ni", "Ni", "Ni", "Ni", "Ni", "Si", "Si", "Si", "Si", "Si", "Si", "Si", "Si", "Si", "Si", "Si", "Si", "Si", "Si", "Si", "Si", "Si", "Si", "Si", "Si", "Si", "Si", "Si", "Si", "Ni", "Ni", "Ni", "Ni", "Ni", "Ni", "Ni", "Ni", "Ni", "Ni", "Ni", "Ni", "Si", "Si", "Si", "Si", "Si", "Si", "Si", "Si", "Si", "Si", "Si", "Si"], "positions_A": [[-19.339, -3.027, 18.586], [-19.296, -0.95, 19.765], [-17.476, -1.93, 17.233], [-21.095, -0.021, 18.483], [-21.125, 1.992, 19.766], [-19.361, 1.048, 17.232], [-22.898, 3.08, 18.602], [-22.891, 5.135, 19.902], [-21.231, 4.108, 17.283], [-17.566, 0.082, 18.484], [-17.66, 2.105, 19.765], [-15.78, 1.143, 17.275], [-19.42, 3.088, 18.487], [-19.423, 5.072, 19.817], [-17.728, 4.174, 17.229], [-21.155, 6.164, 18.611], [-21.111, 8.212, 19.852], [-19.389, 7.216, 17.357], [-15.84, 3.105, 18.59], [-15.876, 5.105, 19.851], [-14.087, 4.081, 17.364], [-17.646, 6.143, 18.618], [-17.595, 8.176, 19.86], [-15.869, 7.095, 17.357], [-19.33, 9.23, 18.616], [-19.368, 11.304, 19.815], [-17.524, 10.213, 17.354], [-12.311, 3.088, 18.639], [-12.3, 5.115, 19.888], [-10.563, 4.118, 17.366], [-14.079, 6.092, 18.61], [-14.0, 8.139, 19.813], [-12.265, 7.052, 17.274], [-15.813, 9.148, 18.617], [-15.805, 11.2, 19.854], [-14.07, 10.056, 17.221], [-17.556, 12.26, 18.608], [-17.595, 14.286, 19.89], [-15.808, 13.265, 17.375], [-0.003, -0.001, 14.845], [-1.744, 6.153, 14.99], [-2.642, 2.538, 14.906], [-3.534, -1.092, 14.968], [-4.46, -4.59, 14.982], [-4.408, 8.64, 14.901], [-5.288, 5.085, 14.961], [-6.125, 1.487, 14.985], [-7.045, -2.032, 14.95], [-7.987, -5.544, 14.965], [-8.812, 4.07, 14.896], [-9.619, 0.538, 14.964], [-4.08, 0.975, 14.112], [-5.919, 7.127, 14.097], [-6.744, 3.517, 14.099], [-7.598, -0.01, 14.108], [-8.52, -3.521, 14.106], [-5.018, -2.567, 14.108], [-5.923, -6.108, 14.113], [-10.273, 2.526, 14.097], [-11.14, -0.972, 14.114], [-3.201, 4.606, 14.1], [-9.382, -7.106, 14.097], [-1.486, -1.525, 14.098], [-2.041, 0.515, 13.342], [-3.827, 6.631, 13.399], [-4.676, 3.046, 13.399], [-5.562, -0.519, 13.357], [-6.476, -4.078, 13.356], [-2.955, -3.048, 13.356], [-7.356, 5.574, 13.393], [-8.218, 2.015, 13.356], [-9.104, -1.505, 13.359], [-1.162, 4.083, 13.359], [-7.342, -7.643, 13.339], [-11.758, 1.024, 13.34], [-10.276, 2.543, 11.823], [-8.515, -3.56, 11.823], [-0.587, 2.034, 11.823], [-1.468, -1.526, 11.823], [-5.872, 7.12, 11.823], [-2.349, 8.137, 11.823], [-3.23, 4.577, 11.823], [-4.11, 1.017, 11.823], [-4.991, -2.543, 11.823], [-5.872, -6.102, 11.823], [-6.753, 3.56, 11.823], [-7.634, 0.0, 11.823], [-2.055, 0.508, 10.972], [-3.817, 6.611, 10.972], [-4.698, 3.051, 10.972], [-5.578, -0.508, 10.972], [-6.459, -4.068, 10.972], [-2.936, -3.051, 10.972], [-7.34, 5.594, 10.972], [-8.221, 2.034, 10.972], [-9.102, -1.526, 10.972], [-1.174, 4.068, 10.972], [-7.34, -7.628, 10.972], [-11.744, 1.017, 10.972], [0.0, 0.0, 10.168], [-1.762, 6.102, 10.168], [-2.642, 2.543, 10.168], [-3.523, -1.017, 10.168], [-4.404, -4.577, 10.168], [-4.404, 8.645, 10.168], [-5.285, 5.085, 10.168], [-6.166, 1.526, 10.168], [-7.047, -2.034, 10.168], [-7.927, -5.594, 10.168], [-8.808, 4.068, 10.168], [-9.689, 0.508, 10.168], [-8.221, 2.034, 8.627], [-6.459, -4.068, 8.627], [-10.863, 4.577, 8.627], [-2.936, 10.171, 8.627], [-3.817, 6.611, 8.627], [-9.102, -1.526, 8.627], [-1.174, 4.068, 8.627], [-2.055, 0.508, 8.627], [-2.936, -3.051, 8.627], [-7.34, 5.594, 8.627], [-4.698, 3.051, 8.627], [-5.578, -0.508, 8.627], [0.0, 0.0, 7.85], [-1.762, 6.102, 7.85], [-2.642, 2.543, 7.85], [-3.523, -1.017, 7.85], [-4.404, -4.577, 7.85], [-4.404, 8.645, 7.85], [-5.285, 5.085, 7.85], [-6.166, 1.526, 7.85], [-7.047, -2.034, 7.85], [-7.927, -5.594, 7.85], [-8.808, 4.068, 7.85], [-9.689, 0.508, 7.85], [-10.276, 2.543, 7.121], [-8.515, -3.56, 7.121], [-0.587, 2.034, 7.121], [-1.468, -1.526, 7.121], [-5.872, 7.12, 7.121], [-2.349, 8.137, 7.121], [-3.23, 4.577, 7.121], [-4.11, 1.017, 7.121], [-4.991, -2.543, 7.121], [-5.872, -6.102, 7.121], [-6.753, 3.56, 7.121], [-7.634, 0.0, 7.121]]}}, {"contact_thickness": "12 planes", "contact_strains": [-0.0352, -0.0352], "area_A2": 139.76, "weight": 0.5, "values": {"electron_barrier_eV": 0.969, "hole_barrier_eV": 1.681, "work_function_of_slab_underside_eV": 4.481, "vacuum_level_change_on_adding_sheet_eV": 0.665, "rigid_work_of_separation_J_per_m2": 0.668, "spacing_between_outer_planes_A": 2.346}, "largest_force_eV_per_A": 0.013, "structure_from_learned_potential": {"cell_A": [[-3.523, 12.205, 0.0], [-8.808, -9.154, 0.0], [0.0, 0.0, 30.158]], "symbols": ["Pt", "S", "S", "Pt", "S", "S", "Pt", "S", "S", "Pt", "S", "S", "Pt", "S", "S", "Pt", "S", "S", "Pt", "S", "S", "Pt", "S", "S", "Pt", "S", "S", "Pt", "S", "S", "Pt", "S", "S", "Pt", "S", "S", "Pt", "S", "S", "Si", "Si", "Si", "Si", "Si", "Si", "Si", "Si", "Si", "Si", "Si", "Si", "Ni", "Ni", "Ni", "Ni", "Ni", "Ni", "Ni", "Ni", "Ni", "Ni", "Ni", "Ni", "Si", "Si", "Si", "Si", "Si", "Si", "Si", "Si", "Si", "Si", "Si", "Si", "Si", "Si", "Si", "Si", "Si", "Si", "Si", "Si", "Si", "Si", "Si", "Si", "Ni", "Ni", "Ni", "Ni", "Ni", "Ni", "Ni", "Ni", "Ni", "Ni", "Ni", "Ni", "Si", "Si", "Si", "Si", "Si", "Si", "Si", "Si", "Si", "Si", "Si", "Si", "Si", "Si", "Si", "Si", "Si", "Si", "Si", "Si", "Si", "Si", "Si", "Si", "Ni", "Ni", "Ni", "Ni", "Ni", "Ni", "Ni", "Ni", "Ni", "Ni", "Ni", "Ni", "Si", "Si", "Si", "Si", "Si", "Si", "Si", "Si", "Si", "Si", "Si", "Si", "Si", "Si", "Si", "Si", "Si", "Si", "Si", "Si", "Si", "Si", "Si", "Si", "Ni", "Ni", "Ni", "Ni", "Ni", "Ni", "Ni", "Ni", "Ni", "Ni", "Ni", "Ni", "Si", "Si", "Si", "Si", "Si", "Si", "Si", "Si", "Si", "Si", "Si", "Si"], "positions_A": [[-19.321, -3.053, 21.804], [-19.301, -0.972, 23.007], [-17.462, -1.956, 20.506], [-21.099, -0.049, 21.715], [-21.126, 1.978, 23.003], [-19.365, 1.027, 20.463], [-22.916, 3.038, 21.806], [-22.901, 5.069, 23.102], [-21.247, 4.076, 20.502], [-17.559, 0.063, 21.717], [-17.662, 2.085, 23.005], [-15.787, 1.14, 20.51], [-19.427, 3.073, 21.711], [-19.435, 5.047, 23.068], [-17.731, 4.174, 20.5], [-21.161, 6.138, 21.839], [-21.116, 8.176, 23.11], [-19.39, 7.199, 20.643], [-15.849, 3.108, 21.808], [-15.868, 5.093, 23.115], [-14.093, 4.076, 20.595], [-17.645, 6.13, 21.871], [-17.599, 8.155, 23.158], [-15.869, 7.081, 20.648], [-19.326, 9.206, 21.874], [-19.373, 11.293, 23.078], [-17.53, 10.195, 20.648], [-12.315, 3.067, 21.854], [-12.275, 5.1, 23.106], [-10.559, 4.096, 20.589], [-14.073, 6.073, 21.85], [-13.994, 8.118, 23.077], [-12.254, 7.031, 20.508], [-15.821, 9.126, 21.876], [-15.816, 11.188, 23.117], [-14.091, 10.032, 20.502], [-17.563, 12.247, 21.852], [-17.621, 14.29, 23.11], [-15.827, 13.234, 20.596], [0.002, -0.001, 18.114], [-1.74, 6.179, 18.241], [-2.622, 2.529, 18.155], [-3.54, -1.112, 18.231], [-4.476, -4.599, 18.242], [-4.401, 8.66, 18.154], [-5.283, 5.085, 18.164], [-6.102, 1.475, 18.24], [-7.043, -2.034, 18.199], [-7.995, -5.53, 18.227], [-8.822, 4.061, 18.145], [-9.595, 0.539, 18.225], [-4.062, 0.975, 17.308], [-5.931, 7.122, 17.3], [-6.726, 3.503, 17.298], [-7.585, -0.01, 17.302], [-8.527, -3.516, 17.301], [-5.02, -2.579, 17.302], [-5.925, -6.122, 17.308], [-10.269, 2.504, 17.287], [-11.145, -0.961, 17.308], [-3.194, 4.622, 17.3], [-9.362, -7.097, 17.288], [-1.502, -1.515, 17.289], [-2.024, 0.525, 16.513], [-3.832, 6.642, 16.563], [-4.657, 3.047, 16.563], [-5.547, -0.522, 16.543], [-6.479, -4.087, 16.543], [-2.95, -3.053, 16.53], [-7.358, 5.56, 16.561], [-8.212, 2.018, 16.529], [-9.103, -1.496, 16.544], [-1.163, 4.081, 16.531], [-7.335, -7.662, 16.512], [-11.773, 1.03, 16.513], [-10.276, 2.543, 15.012], [-8.515, -3.56, 15.012], [-0.587, 2.034, 15.012], [-1.468, -1.526, 15.012], [-5.872, 7.12, 15.012], [-2.349, 8.137, 15.012], [-3.23, 4.577, 15.012], [-4.11, 1.017, 15.012], [-4.991, -2.543, 15.012], [-5.872, -6.102, 15.012], [-6.753, 3.56, 15.012], [-7.634, 0.0, 15.012], [-2.055, 0.508, 14.142], [-3.817, 6.611, 14.142], [-4.698, 3.051, 14.142], [-5.578, -0.508, 14.142], [-6.459, -4.068, 14.142], [-2.936, -3.051, 14.142], [-7.34, 5.594, 14.142], [-8.221, 2.034, 14.142], [-9.102, -1.526, 14.142], [-1.174, 4.068, 14.142], [-7.34, -7.628, 14.142], [-11.744, 1.017, 14.142], [0.0, 0.0, 13.327], [-1.762, 6.102, 13.327], [-2.642, 2.543, 13.327], [-3.523, -1.017, 13.327], [-4.404, -4.577, 13.327], [-4.404, 8.645, 13.327], [-5.285, 5.085, 13.327], [-6.166, 1.526, 13.327], [-7.047, -2.034, 13.327], [-7.927, -5.594, 13.327], [-8.808, 4.068, 13.327], [-9.689, 0.508, 13.327], [-8.221, 2.034, 11.813], [-6.459, -4.068, 11.813], [-10.863, 4.577, 11.813], [-2.936, 10.171, 11.813], [-3.817, 6.611, 11.813], [-9.102, -1.526, 11.813], [-1.174, 4.068, 11.813], [-2.055, 0.508, 11.813], [-2.936, -3.051, 11.813], [-7.34, 5.594, 11.813], [-4.698, 3.051, 11.813], [-5.578, -0.508, 11.813], [0.0, 0.0, 10.989], [-1.762, 6.102, 10.989], [-2.642, 2.543, 10.989], [-3.523, -1.017, 10.989], [-4.404, -4.577, 10.989], [-4.404, 8.645, 10.989], [-5.285, 5.085, 10.989], [-6.166, 1.526, 10.989], [-7.047, -2.034, 10.989], [-7.927, -5.594, 10.989], [-8.808, 4.068, 10.989], [-9.689, 0.508, 10.989], [-10.276, 2.543, 10.131], [-8.515, -3.56, 10.131], [-0.587, 2.034, 10.131], [-1.468, -1.526, 10.131], [-5.872, 7.12, 10.131], [-2.349, 8.137, 10.131], [-3.23, 4.577, 10.131], [-4.11, 1.017, 10.131], [-4.991, -2.543, 10.131], [-5.872, -6.102, 10.131], [-6.753, 3.56, 10.131], [-7.634, 0.0, 10.131], [-6.166, 1.526, 8.608], [-7.927, 7.628, 8.608], [-8.808, 4.068, 8.608], [-9.689, 0.508, 8.608], [-1.762, 6.102, 8.608], [-7.047, -2.034, 8.608], [-7.927, -5.594, 8.608], [-3.523, 12.205, 8.608], [-4.404, 8.645, 8.608], [-5.285, 5.085, 8.608], [-2.642, 2.543, 8.608], [-3.523, -1.017, 8.608], [-10.276, 2.543, 7.817], [-8.515, -3.56, 7.817], [-0.587, 2.034, 7.817], [-1.468, -1.526, 7.817], [-5.872, 7.12, 7.817], [-2.349, 8.137, 7.817], [-3.23, 4.577, 7.817], [-4.11, 1.017, 7.817], [-4.991, -2.543, 7.817], [-5.872, -6.102, 7.817], [-6.753, 3.56, 7.817], [-7.634, 0.0, 7.817], [-8.221, 2.034, 7.0], [-6.459, -4.068, 7.0], [-10.863, 4.577, 7.0], [-2.936, 10.171, 7.0], [-3.817, 6.611, 7.0], [-9.102, -1.526, 7.0], [-1.174, 4.068, 7.0], [-2.055, 0.508, 7.0], [-2.936, -3.051, 7.0], [-7.34, 5.594, 7.0], [-4.698, 3.051, 7.0], [-5.578, -0.508, 7.0]]}, "structure_after_dft": {"cell_A": [[-3.523, 12.205, 0.0], [-8.808, -9.154, 0.0], [0.0, 0.0, 30.158]], "symbols": ["Pt", "S", "S", "Pt", "S", "S", "Pt", "S", "S", "Pt", "S", "S", "Pt", "S", "S", "Pt", "S", "S", "Pt", "S", "S", "Pt", "S", "S", "Pt", "S", "S", "Pt", "S", "S", "Pt", "S", "S", "Pt", "S", "S", "Pt", "S", "S", "Si", "Si", "Si", "Si", "Si", "Si", "Si", "Si", "Si", "Si", "Si", "Si", "Ni", "Ni", "Ni", "Ni", "Ni", "Ni", "Ni", "Ni", "Ni", "Ni", "Ni", "Ni", "Si", "Si", "Si", "Si", "Si", "Si", "Si", "Si", "Si", "Si", "Si", "Si", "Si", "Si", "Si", "Si", "Si", "Si", "Si", "Si", "Si", "Si", "Si", "Si", "Ni", "Ni", "Ni", "Ni", "Ni", "Ni", "Ni", "Ni", "Ni", "Ni", "Ni", "Ni", "Si", "Si", "Si", "Si", "Si", "Si", "Si", "Si", "Si", "Si", "Si", "Si", "Si", "Si", "Si", "Si", "Si", "Si", "Si", "Si", "Si", "Si", "Si", "Si", "Ni", "Ni", "Ni", "Ni", "Ni", "Ni", "Ni", "Ni", "Ni", "Ni", "Ni", "Ni", "Si", "Si", "Si", "Si", "Si", "Si", "Si", "Si", "Si", "Si", "Si", "Si", "Si", "Si", "Si", "Si", "Si", "Si", "Si", "Si", "Si", "Si", "Si", "Si", "Ni", "Ni", "Ni", "Ni", "Ni", "Ni", "Ni", "Ni", "Ni", "Ni", "Ni", "Ni", "Si", "Si", "Si", "Si", "Si", "Si", "Si", "Si", "Si", "Si", "Si", "Si"], "positions_A": [[-19.35, -3.044, 21.788], [-19.3, -0.964, 22.952], [-17.484, -1.952, 20.417], [-21.098, -0.033, 21.669], [-21.122, 1.979, 22.953], [-19.362, 1.034, 20.419], [-22.897, 3.069, 21.799], [-22.882, 5.123, 23.109], [-21.231, 4.098, 20.473], [-17.569, 0.064, 21.67], [-17.661, 2.086, 22.952], [-15.776, 1.122, 20.469], [-19.418, 3.072, 21.671], [-19.417, 5.056, 23.001], [-17.718, 4.154, 20.413], [-21.156, 6.15, 21.805], [-21.118, 8.196, 23.044], [-19.398, 7.193, 20.54], [-15.834, 3.082, 21.793], [-15.875, 5.085, 23.043], [-14.078, 4.055, 20.57], [-17.643, 6.125, 21.802], [-17.596, 8.157, 23.04], [-15.862, 7.075, 20.54], [-19.334, 9.209, 21.802], [-19.373, 11.28, 23.0], [-17.528, 10.201, 20.538], [-12.313, 3.07, 21.855], [-12.319, 5.101, 23.099], [-10.576, 4.1, 20.569], [-14.083, 6.075, 21.804], [-14.005, 8.129, 22.999], [-12.272, 7.036, 20.467], [-15.816, 9.134, 21.802], [-15.803, 11.185, 23.046], [-14.075, 10.054, 20.41], [-17.556, 12.24, 21.803], [-17.588, 14.251, 23.103], [-15.809, 13.258, 20.575], [-0.002, -0.0, 18.067], [-1.745, 6.152, 18.184], [-2.642, 2.544, 18.119], [-3.532, -1.095, 18.166], [-4.457, -4.59, 18.178], [-4.409, 8.641, 18.115], [-5.286, 5.086, 18.157], [-6.127, 1.488, 18.181], [-7.045, -2.033, 18.14], [-7.99, -5.545, 18.164], [-8.808, 4.068, 18.113], [-9.616, 0.54, 18.164], [-4.078, 0.974, 17.29], [-5.92, 7.127, 17.268], [-6.74, 3.516, 17.27], [-7.6, -0.012, 17.284], [-8.519, -3.523, 17.283], [-5.018, -2.566, 17.285], [-5.925, -6.108, 17.29], [-10.271, 2.525, 17.273], [-11.138, -0.969, 17.291], [-3.2, 4.611, 17.269], [-9.382, -7.104, 17.273], [-1.487, -1.525, 17.274], [-2.036, 0.517, 16.528], [-3.828, 6.636, 16.586], [-4.67, 3.046, 16.587], [-5.56, -0.516, 16.541], [-6.475, -4.08, 16.54], [-2.952, -3.049, 16.54], [-7.359, 5.571, 16.583], [-8.217, 2.019, 16.54], [-9.106, -1.505, 16.542], [-1.164, 4.081, 16.542], [-7.342, -7.648, 16.527], [-11.761, 1.028, 16.527], [-10.276, 2.543, 15.006], [-8.515, -3.56, 15.006], [-0.587, 2.034, 15.006], [-1.468, -1.526, 15.006], [-5.872, 7.12, 15.006], [-2.349, 8.137, 15.006], [-3.23, 4.577, 15.006], [-4.11, 1.017, 15.006], [-4.991, -2.543, 15.006], [-5.872, -6.102, 15.006], [-6.753, 3.56, 15.006], [-7.634, 0.0, 15.006], [-2.055, 0.508, 14.14], [-3.817, 6.611, 14.14], [-4.698, 3.051, 14.14], [-5.578, -0.508, 14.14], [-6.459, -4.068, 14.14], [-2.936, -3.051, 14.14], [-7.34, 5.594, 14.14], [-8.221, 2.034, 14.14], [-9.102, -1.526, 14.14], [-1.174, 4.068, 14.14], [-7.34, -7.628, 14.14], [-11.744, 1.017, 14.14], [0.0, 0.0, 13.342], [-1.762, 6.102, 13.342], [-2.642, 2.543, 13.342], [-3.523, -1.017, 13.342], [-4.404, -4.577, 13.342], [-4.404, 8.645, 13.342], [-5.285, 5.085, 13.342], [-6.166, 1.526, 13.342], [-7.047, -2.034, 13.342], [-7.927, -5.594, 13.342], [-8.808, 4.068, 13.342], [-9.689, 0.508, 13.342], [-8.221, 2.034, 11.822], [-6.459, -4.068, 11.822], [-10.863, 4.577, 11.822], [-2.936, 10.171, 11.822], [-3.817, 6.611, 11.822], [-9.102, -1.526, 11.822], [-1.174, 4.068, 11.822], [-2.055, 0.508, 11.822], [-2.936, -3.051, 11.822], [-7.34, 5.594, 11.822], [-4.698, 3.051, 11.822], [-5.578, -0.508, 11.822], [0.0, 0.0, 10.991], [-1.762, 6.102, 10.991], [-2.642, 2.543, 10.991], [-3.523, -1.017, 10.991], [-4.404, -4.577, 10.991], [-4.404, 8.645, 10.991], [-5.285, 5.085, 10.991], [-6.166, 1.526, 10.991], [-7.047, -2.034, 10.991], [-7.927, -5.594, 10.991], [-8.808, 4.068, 10.991], [-9.689, 0.508, 10.991], [-10.276, 2.543, 10.165], [-8.515, -3.56, 10.165], [-0.587, 2.034, 10.165], [-1.468, -1.526, 10.165], [-5.872, 7.12, 10.165], [-2.349, 8.137, 10.165], [-3.23, 4.577, 10.165], [-4.11, 1.017, 10.165], [-4.991, -2.543, 10.165], [-5.872, -6.102, 10.165], [-6.753, 3.56, 10.165], [-7.634, 0.0, 10.165], [-6.166, 1.526, 8.628], [-7.927, 7.628, 8.628], [-8.808, 4.068, 8.628], [-9.689, 0.508, 8.628], [-1.762, 6.102, 8.628], [-7.047, -2.034, 8.628], [-7.927, -5.594, 8.628], [-3.523, 12.205, 8.628], [-4.404, 8.645, 8.628], [-5.285, 5.085, 8.628], [-2.642, 2.543, 8.628], [-3.523, -1.017, 8.628], [-10.276, 2.543, 7.863], [-8.515, -3.56, 7.863], [-0.587, 2.034, 7.863], [-1.468, -1.526, 7.863], [-5.872, 7.12, 7.863], [-2.349, 8.137, 7.863], [-3.23, 4.577, 7.863], [-4.11, 1.017, 7.863], [-4.991, -2.543, 7.863], [-5.872, -6.102, 7.863], [-6.753, 3.56, 7.863], [-7.634, 0.0, 7.863], [-8.221, 2.034, 7.107], [-6.459, -4.068, 7.107], [-10.863, 4.577, 7.107], [-2.936, 10.171, 7.107], [-3.817, 6.611, 7.107], [-9.102, -1.526, 7.107], [-1.174, 4.068, 7.107], [-2.055, 0.508, 7.107], [-2.936, -3.051, 7.107], [-7.34, 5.594, 7.107], [-4.698, 3.051, 7.107], [-5.578, -0.508, 7.107]]}}], "notes_on_the_results": {"known_limit": "For monolayer PtS₂ on NiSi₂(111), the barriers depend on where in the sheet its HSE06 edges are lined up. If r²SCAN+rVV10's potential is read at the face that is away from the contact, in place of the innermost atoms, the electron barrier is about 0.20 eV lower, and the hole barrier as much higher, which is 7% of the sheet's gap. Which reading is the better is untested here, so that is an uncertainty, and not a correction. Both come from the same runs of our DFT code, and differ because the contact doesn't shift the potential evenly through the sheet.", "notes": ["some of the sheet's atoms lie about a bond's length from the contact's, so mixed states may lie in its gap"]}, "run_times": ["starting structure from the learned potential PET-MAD, 2 runs (147 to 183 atoms): 75 to 104 s each on 16 vCPUs (AMD EPYC, Intel Xeon).", "r²SCAN+rVV10 relaxation in our DFT code, 2 runs (147 to 183 atoms): 432 to 2,012 s each on 60 vCPUs (AMD EPYC, Intel Xeon).", "r²SCAN+rVV10 single point in our DFT code, 2 runs (147 to 183 atoms): 181 to 721 s each on 60 vCPUs (AMD EPYC, Intel Xeon).", "r²SCAN+rVV10 single points on the whole and its two parts in our DFT code, 2 runs (147 to 183 atoms): 185 to 1,134 s each on 60 vCPUs (AMD EPYC, Intel Xeon)."]}